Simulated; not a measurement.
{"formula": "Mn2FeSnO6", "space_group": "P1", "property": "Bader charges", "method": {"name": "r²SCAN+U (U = 1.7 eV on Mn and 2.5 eV on Fe), with Bader's analysis of the density", "program": "our DFT code", "known_error": "In our tests on over 100 crystals, our DFT code's and VASP's mean charges of an element differed by 0.01 e in the median, and by about 0.3 e at most, in perchlorates, where our DFT code's match a calculation with all the electrons."}, "notes": ["Sites are numbered by element in the order of the structure's list, and are given only where an element's atoms differ by 0.05 e or more.", "A Bader charge is not an oxidation state: in a salt it's usually smaller, and in an alloy it also counts how the atoms share the space.", "Our own script averages the atoms' charges, and gives any maximum of the density on a bond between two like atoms of a non-metal or metalloid to those atoms.", "The values leave out spin–orbit coupling.", "The remaining notes are on the crystal's structure and ground state.", "In our tests on oxides, the gap in r²SCAN with a U missed measured ones by 0.5 eV on average, and was about as often too wide as too narrow.", "r²SCAN+U can choose the wrong magnetic order, or give one to a crystal that really has none."], "values": {"mean_charges_e": {"Mn": 1.7, "Fe": 1.91, "Sn": 2.52, "O": -1.3}, "charges_of_unlike_sites_e": {"Mn1": 1.58, "Mn2": 1.81}, "mean_basin_volumes_Å3": {"Mn": 8.9, "Fe": 8.0, "Sn": 10.2, "O": 12.4}}, "structure": {"cell": {"a": 5.2, "b": 5.17, "c": 5.504, "alpha": 89.78, "beta": 117.76, "gamma": 118.32}, "sites": [["Mn", "1a", 0, 0, 0], ["Mn", "1a", -0.017, 0.4958, 0.4709], ["Fe", "1a", 0.5619, 0.7878, 0.3562], ["Sn", "1a", 0.569, 0.2875, 0.8526], ["O", "1a", 0.0875, 0.41, 0.1849], ["O", "1a", 0.0888, 0.2127, 0.6635], ["O", "1a", 0.4743, 0.0664, 0.1502], ["O", "1a", 0.4886, 0.9038, 0.6608], ["O", "1a", 0.7816, 0.5822, 0.6595], ["O", "1a", 0.7654, 0.6746, 0.1784]], "relaxed_in": "r²SCAN+U (U = 1.7 eV on Mn and 2.5 eV on Fe)", "starting_structure": "a calculated one from the Alexandria database"}, "ground_state": {"method": "r²SCAN+U", "program": "our DFT code", "energy_above_hull_meV_per_atom": 73, "magnetic_order": "ferrimagnetic"}, "run_times": {"this_property": ["Our DFT code, r²SCAN+U single point with Bader charges (10 atoms, 392 k-points, spin-polarised): 68 s on 16 vCPUs (AMD EPYC)."]}}